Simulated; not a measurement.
{"formula": "Y4MgZn2Al", "space_group": "R-3m", "property": "plasma frequency and Fermi velocity", "method": {"name": "r²SCAN", "program": "The DFT code and BoltzTraP2 26.3.1", "known_error": "In our tests on 28 metals, its plasma frequencies missed the measured ones by 13% in the median and were mostly too high, most of all in the magnets Fe and FeSn, at 1.7 and 2.6 times the measured."}, "notes": ["BoltzTraP2 interpolated the bands from 826 irreducible k-points. The sums over the Fermi surface are at 300 K, without spin–orbit coupling. The plasma frequency is Drude's, unscreened. All electrons are taken to have one mean free path λ, which isn't calculated. Correlations that make electrons heavier are left out."], "values": {"plasma_frequency_eV": 3.48, "rms_fermi_velocity_1e5_m_per_s": 3.56, "resistivity_times_mean_free_path_1e-16_ohm_m2": 16.2, "lowest_plasma_frequency_eV": 3.39, "highest_plasma_frequency_eV": 3.52, "resistivity_times_mean_free_path_along_best_axis_1e-16_ohm_m2": 15.7, "resistivity_times_mean_free_path_along_worst_axis_1e-16_ohm_m2": 17.3}, "structure": {"cell": {"a": 5.143, "c": 25.265}, "sites": [["Y", "6c", 0, 0, 0.1285], ["Y", "6c", 0, 0, 0.3789], ["Mg", "3a", 0, 0, 0], ["Zn", "6c", 0, 0, 0.2568], ["Al", "3b", 0, 0, 0.5]], "relaxed_in": "r²SCAN", "starting_structure": "a calculated one from the Alexandria database"}, "ground_state": {"method": "r²SCAN", "program": "dft", "energy_above_hull_meV_per_atom": 34, "magnetic_order": "none"}, "notes_on_the_results": {"notes": ["The plasma frequency is 3.52 eV in the ab plane and 3.39 along c, with a root mean square of 3.48. On their own k-mesh, these sums have 0.88 states per eV and atom at the Fermi level.", "The resistivity times λ is 15.7 × 10⁻¹⁶ Ω m² in the ab plane and 17.3 along c, with a harmonic mean of 16.2."]}, "run_times": {"this_property": ["r²SCAN single point with band energies (8 atoms, 256 k-points, bands at 58 k-points): 15 s on 4 vCPUs (AMD EPYC).", "r²SCAN single point with band energies, 6 runs (8 atoms, 256 k-points): from 7 s (bands at 290 k-points) to 16 s (bands at 826 k-points) on 16 vCPUs (AMD EPYC), summing to 62 s.", "BoltzTraP2, band interpolation and Boltzmann transport, 4 runs (8 atoms, 7 bands): from 2 s (58 irreducible k-points) to 8 s (826 irreducible k-points) on 4 vCPUs (AMD EPYC), summing to 19 s.", "Together these used 19 vCPU-minutes."]}}